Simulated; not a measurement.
{"material": "amorphous Si₀.₉Hf₀.₁O₂ on Si", "family": "amorphous insulators on silicon, germanium and other cubic channels", "design": {"channel": "Si", "host": "Si", "guest": "Hf", "share": 0.1, "nitrogen": 0}, "what": "one periodic stack of amorphous Si₀.₉Hf₀.₁O₂ and Si(001), with two interfaces", "formula": "Hf4O100Si126", "method": "A stack is periodic, with two abrupt interfaces on Si(001), and has no native oxide, interlayer, hydrogen or fixed charge. The insulator has just enough extra anions to take the electrons of the faces' cut bonds. The insulator was melted and quenched between the faces by the learned potential PET-MAD, with every mass set to 25 u, under restraints that keep the channel whole, its back bonds free of anions, the anions apart and the film unpolarised. Then r²SCAN relaxed it for up to about eight steps at one k-point, with the channel's inner planes held, and lined up the two sides by the potentials at their atoms. The insulator's edges are medians over 6 cells of the glass alone, which PET-MAD quenched and r²SCAN relaxed. They are from PBE0 with 1/ε∞ of exact exchange, in one snapshot of PET-MAD's zero-point and 300 K vibrations. The channel's edges are HSE06's at r²SCAN's lattice, with the valence edge raised as spin–orbit coupling raises r²SCAN's. The code is our DFT code, but for the channel's lattice and spin–orbit shift and the glass's ε∞, which are VASP's.", "check_against_measurements": {"summary": "This method failed its check, against internal photoemission from one group on 12 channels and photoemission from seven groups on silicon. Between channels, a change in the insulator's conduction edge over the channel's valence edge was 0.68 eV off (root mean square), where 0.5 was allowed and predicting no change gives 0.70. A change of insulator was 0.69 eV off for electrons, against 0.64, and 0.87 for holes, against 0.92. Without silica, both were about twice as far off as predicting no change. Against internal photoemission, the conduction edges of insulators other than silica lay 0.5 eV too low on silicon, on average, and 0.5 eV too high on germanium. Barriers for holes were 0.7 eV too high on average, and Al₂O₃'s and HfO₂'s on silicon 0.9 to 2.3 eV too high. Nine of the alloy channels weren't compared, SiGe among them. The channel's gap, which the barrier for electrons subtracts, is unchecked, as are the density, the permittivity and the bonds.", "properties": {}}, "caveats": ["The potential feels no long-range field, and it sets where the ions near the interface end up, and so the interface's dipole. Melting eight pairs again in r²SCAN moved their mean barriers by up to 0.7 eV, and the standard errors leave that out.", "A stack has a gap if r²SCAN gives it over 0.3 eV at its one k-point. The others are averaged in, and the mean is unsound if they are the majority.", "By our own rule, a cell is partly crystallised if its cations' strongest Bragg peak is over half a perfect crystal's. Glassy ones have 0.15 to 0.4 of it, and some lie between.", "The hybrid's gaps of these glasses can miss those of real films by about 2 eV either way. Silica's is 9.9 eV against a measured 8.9 (Afanas'ev and Stesmans, 2000)."], "against_photoemission": "This very pair wasn't compared. In the check's SiO₂ on Si, the insulator's conduction edge over the channel's valence edge is 0.11 eV below the median of 3 series of measurements (whose values span 0.2 eV), and the barrier for holes is 1.13 eV above the median of 5 series of measurements (whose values span 0.5 eV). This design may miss by another amount.", "this_stack": {"electron_barrier_ev": 3.305, "hole_barrier_ev": 4.71, "r2scan_gap_at_one_k_point_ev": 1.203}, "mean_of_all_stacks": {"electron_barrier_ev": 2.596, "hole_barrier_ev": 5.419, "percent_with_a_gap": 80.0}, "partly_crystallised": false, "strongest_bragg_peak_of_the_cations": 0.228, "mean_atom_of_the_channel_faces": {"bonds_to_insulator_anions": 2.0, "bonds_to_insulator_cations": 0.0, "bonds_along_the_face": 0.0, "share_with_under_four_bonds": 0.0}, "largest_force_left_ev_angstrom": 0.134, "quench_ps": 13.8, "structure_from_learned_potential": {"lattice_angstrom": [[10.88, 0.0, 0.0], [0.0, 10.88, 0.0], [0.0, 0.0, 31.566]], "sites_fractional": [["Si", 0.9906, 0.9626, 0.4341], ["Si", 0.2657, 0.2832, 0.4289], ["Si", 0.9828, 0.4674, 0.4292], ["Si", 0.2804, 0.7885, 0.4314], ["Si", 0.5017, 0.9794, 0.4304], ["Si", 0.7677, 0.2718, 0.4328], ["Si", 0.4818, 0.4865, 0.4311], ["Si", 0.7735, 0.766, 0.4318], ["Si", 0.1235, 0.3735, 0.3831], ["Si", 0.3788, 0.126, 0.3925], ["Si", 0.1305, 0.8753, 0.3862], ["Si", 0.3749, 0.631, 0.3903], ["Si", 0.6298, 0.3807, 0.3893], ["Si", 0.8803, 0.1207, 0.3941], ["Si", 0.633, 0.8696, 0.3865], ["Si", 0.8806, 0.6226, 0.3901], ["Si", 0.9969, 0.2427, 0.345], ["Si", 0.2536, 0.0063, 0.3456], ["Si", 0.0028, 0.7476, 0.3451], ["Si", 0.2512, 0.5062, 0.3447], ["Si", 0.5016, 0.2517, 0.3468], ["Si", 0.7548, 0.0031, 0.3462], ["Si", 0.5012, 0.7488, 0.345], ["Si", 0.7524, 0.5038, 0.3454], ["Si", 0.125, 0.125, 0.3016], ["Si", 0.375, 0.375, 0.3016], ["Si", 0.125, 0.625, 0.3016], ["Si", 0.375, 0.875, 0.3016], ["Si", 0.625, 0.125, 0.3016], ["Si", 0.875, 0.375, 0.3016], ["Si", 0.625, 0.625, 0.3016], ["Si", 0.875, 0.875, 0.3016], ["Si", 0.0, 0.0, 0.2585], ["Si", 0.25, 0.25, 0.2585], ["Si", 0.0, 0.5, 0.2585], ["Si", 0.25, 0.75, 0.2585], ["Si", 0.5, 0.0, 0.2585], ["Si", 0.75, 0.25, 0.2585], ["Si", 0.5, 0.5, 0.2585], ["Si", 0.75, 0.75, 0.2585], ["Si", 0.125, 0.375, 0.2154], ["Si", 0.375, 0.125, 0.2154], ["Si", 0.125, 0.875, 0.2154], ["Si", 0.375, 0.625, 0.2154], ["Si", 0.625, 0.375, 0.2154], ["Si", 0.875, 0.125, 0.2154], ["Si", 0.625, 0.875, 0.2154], ["Si", 0.875, 0.625, 0.2154], ["Si", 0.0, 0.25, 0.1723], ["Si", 0.25, 0.0, 0.1723], ["Si", 0.0, 0.75, 0.1723], ["Si", 0.25, 0.5, 0.1723], ["Si", 0.5, 0.25, 0.1723], ["Si", 0.75, 0.0, 0.1723], ["Si", 0.5, 0.75, 0.1723], ["Si", 0.75, 0.5, 0.1723], ["Si", 0.125, 0.125, 0.1292], ["Si", 0.375, 0.375, 0.1292], ["Si", 0.125, 0.625, 0.1292], ["Si", 0.375, 0.875, 0.1292], ["Si", 0.625, 0.125, 0.1292], ["Si", 0.875, 0.375, 0.1292], ["Si", 0.625, 0.625, 0.1292], ["Si", 0.875, 0.875, 0.1292], ["Si", 0.0027, 0.0042, 0.0893], ["Si", 0.2507, 0.2531, 0.0818], ["Si", 0.0005, 0.505, 0.0843], ["Si", 0.2525, 0.7474, 0.0815], ["Si", 0.4993, 0.999, 0.0851], ["Si", 0.7459, 0.2543, 0.0923], ["Si", 0.4923, 0.5015, 0.0863], ["Si", 0.7498, 0.7528, 0.0863], ["Si", 0.1105, 0.3742, 0.0373], ["Si", 0.3972, 0.1364, 0.0393], ["Si", 0.1337, 0.8998, 0.0439], ["Si", 0.3745, 0.607, 0.035], ["Si", 0.6319, 0.3794, 0.0499], ["Si", 0.8727, 0.1361, 0.0528], ["Si", 0.6156, 0.8639, 0.0417], ["Si", 0.8882, 0.6479, 0.0416], ["Si", 0.9358, 0.2805, 0.0013], ["Si", 0.2631, 0.0223, 0.9981], ["Si", 0.9772, 0.8218, 0.0012], ["Si", 0.2384, 0.4754, 0.9884], ["Si", 0.5638, 0.2389, 0.9988], ["Si", 0.7554, 0.0027, 0.0138], ["Si", 0.5381, 0.6996, 0.9948], ["Si", 0.7548, 0.5099, 0.0108], ["O", 0.8091, 0.7586, 0.5511], ["Si", 0.2714, 0.9083, 0.5914], ["Si", 0.3991, 0.1281, 0.6379], ["Si", 0.5529, 0.786, 0.8087], ["O", 0.2716, 0.5721, 0.6329], ["O", 0.4777, 0.4627, 0.8716], ["O", 0.3086, 0.5824, 0.8266], ["O", 0.3363, 0.2709, 0.8294], ["Si", 0.5791, 0.7135, 0.6723], ["Si", 0.1596, 0.4224, 0.4993], ["O", 0.8751, 0.3714, 0.445], ["O", 0.7637, 0.0611, 0.5307], ["O", 0.6234, 0.2834, 0.7083], ["O", 0.2733, 0.5157, 0.5051], ["O", 0.0589, 0.8132, 0.9586], ["Si", 0.2964, 0.1264, 0.7282], ["O", 0.7603, 0.121, 0.8268], ["O", 0.8744, 0.3958, 0.5643], ["O", 0.2806, 0.3528, 0.9608], ["O", 0.851, 0.3163, 0.6648], ["O", 0.9443, 0.9521, 0.5696], ["O", 0.6857, 0.1282, 0.9818], ["O", 0.749, 0.0959, 0.6832], ["O", 0.4104, 0.8307, 0.8079], ["O", 0.5721, 0.7057, 0.6205], ["O", 0.5383, 0.1458, 0.5376], ["Si", 0.0358, 0.3474, 0.8728], ["O", 0.4643, 0.4365, 0.7883], ["O", 0.6486, 0.5957, 0.9859], ["Hf", 0.1282, 0.7047, 0.9174], ["O", 0.9133, 0.7179, 0.7561], ["O", 0.1315, 0.4477, 0.8535], ["Si", 0.7892, 0.1537, 0.9378], ["O", 0.4784, 0.4537, 0.663], ["Si", 0.0561, 0.8092, 0.6493], ["O", 0.9246, 0.1792, 0.7637], ["Si", 0.3437, 0.9597, 0.8016], ["O", 0.4232, 0.0545, 0.8318], ["O", 0.126, 0.7132, 0.6797], ["O", 0.8596, 0.9142, 0.991], ["O", 0.0406, 0.9184, 0.758], ["O", 0.042, 0.3005, 0.6181], ["O", 0.9676, 0.2642, 0.8382], ["O", 0.6976, 0.2283, 0.4762], ["O", 0.2156, 0.9324, 0.5442], ["O", 0.7673, 0.0288, 0.9125], ["Si", 0.9408, 0.8043, 0.5657], ["Si", 0.8674, 0.5566, 0.8817], ["O", 0.3003, 0.1363, 0.6769], ["O", 0.9358, 0.4299, 0.8959], ["O", 0.7296, 0.4931, 0.6211], ["Si", 0.4055, 0.1791, 0.8607], ["O", 0.6005, 0.798, 0.7607], ["O", 0.0233, 0.791, 0.8285], ["O", 0.9813, 0.1198, 0.683], ["O", 0.3419, 0.002, 0.7521], ["Hf", 0.6129, 0.3833, 0.9029], ["O", 0.0405, 0.7701, 0.5297], ["Si", 0.1622, 0.5743, 0.6693], ["O", 0.4426, 0.5782, 0.5623], ["O", 0.5489, 0.6439, 0.8226], ["O", 0.5927, 0.039, 0.7378], ["O", 0.7267, 0.5275, 0.8953], ["Si", 0.406, 0.861, 0.9283], ["Si", 0.9975, 0.365, 0.662], ["O", 0.1966, 0.2934, 0.4752], ["Si", 0.5064, 0.2697, 0.564], ["Si", 0.737, 0.4449, 0.5736], ["Si", 0.1366, 0.864, 0.5077], ["Si", 0.2276, 0.2323, 0.9353], ["Hf", 0.64, 0.03, 0.8664], ["O", 0.7168, 0.7078, 0.4749], ["O", 0.3296, 0.1719, 0.9045], ["O", 0.9745, 0.1839, 0.5463], ["Hf", 0.655, 0.4379, 0.6742], ["O", 0.9572, 0.8651, 0.6825], ["O", 0.3443, 0.9296, 0.9699], ["O", 0.9812, 0.0304, 0.8289], ["O", 0.5738, 0.7601, 0.54], ["O", 0.9197, 0.1828, 0.9611], ["O", 0.1082, 0.3861, 0.5451], ["Si", 0.9688, 0.6723, 0.8014], ["O", 0.5022, 0.5323, 0.4802], ["O", 0.629, 0.8491, 0.6841], ["O", 0.2877, 0.7963, 0.905], ["O", 0.4275, 0.3556, 0.5328], ["O", 0.586, 0.0165, 0.4714], ["O", 0.5421, 0.3236, 0.9577], ["Si", 0.9286, 0.8518, 0.7329], ["Si", 0.0638, 0.9245, 0.8088], ["Si", 0.1877, 0.507, 0.8107], ["O", 0.4989, 0.9528, 0.9047], ["O", 0.4896, 0.7494, 0.9498], ["O", 0.6405, 0.8712, 0.8373], ["Si", 0.8565, 0.1602, 0.6586], ["O", 0.1091, 0.2669, 0.9076], ["O", 0.2155, 0.7725, 0.4774], ["Si", 0.374, 0.554, 0.6719], ["O", 0.4377, 0.6828, 0.6866], ["O", 0.0885, 0.5934, 0.7885], ["O", 0.5476, 0.2099, 0.8723], ["O", 0.9777, 0.7466, 0.6111], ["Si", 0.6161, 0.1387, 0.6999], ["O", 0.1565, 0.141, 0.744], ["O", 0.5268, 0.1004, 0.661], ["O", 0.7521, 0.2683, 0.9107], ["O", 0.8376, 0.1298, 0.6094], ["O", 0.1614, 0.8917, 0.6261], ["O", 0.19, 0.1264, 0.9697], ["O", 0.8764, 0.5912, 0.8304], ["O", 0.0591, 0.5004, 0.4721], ["Si", 0.9984, 0.3164, 0.5686], ["O", 0.8765, 0.8691, 0.445], ["Si", 0.6567, 0.904, 0.7313], ["O", 0.843, 0.3986, 0.9897], ["Si", 0.0267, 0.1889, 0.7268], ["O", 0.8008, 0.9208, 0.7412], ["Si", 0.4514, 0.5344, 0.8281], ["O", 0.0688, 0.9705, 0.4788], ["O", 0.383, 0.3745, 0.4344], ["O", 0.0325, 0.5078, 0.6586], ["Si", 0.7002, 0.6923, 0.5256], ["O", 0.3813, 0.2377, 0.7462], ["O", 0.639, 0.3321, 0.5723], ["O", 0.2596, 0.522, 0.7051], ["O", 0.2056, 0.9519, 0.8196], ["O", 0.1808, 0.5731, 0.9551], ["Si", 0.4863, 0.7128, 0.5787], ["Si", 0.9004, 0.1492, 0.8144], ["O", 0.9551, 0.6601, 0.9029], ["Si", 0.6465, 0.1131, 0.5045], ["O", 0.0534, 0.3258, 0.7074], ["Si", 0.8778, 0.0814, 0.563], ["O", 0.2244, 0.4013, 0.7775], ["O", 0.3518, 0.0237, 0.6061], ["O", 0.6639, 0.6073, 0.6943], ["O", 0.4272, 0.2442, 0.6065], ["Si", 0.4134, 0.4986, 0.5208], ["O", 0.7034, 0.5478, 0.5383], ["Si", 0.3559, 0.3351, 0.7833], ["O", 0.3933, 0.8825, 0.4431], ["O", 0.3657, 0.7946, 0.5868]]}, "structure_after_r2scan": {"lattice_angstrom": [[10.88, 0.0, 0.0], [0.0, 10.88, 0.0], [0.0, 0.0, 31.566]], "sites_fractional": [["Si", 0.9864, 0.9601, 0.4322], ["Si", 0.263, 0.2801, 0.4273], ["Si", 0.9786, 0.4642, 0.4283], ["Si", 0.2778, 0.7865, 0.4293], ["Si", 0.4977, 0.9756, 0.4282], ["Si", 0.7642, 0.2697, 0.4316], ["Si", 0.4781, 0.4833, 0.4296], ["Si", 0.7709, 0.7631, 0.4297], ["Si", 0.1207, 0.3718, 0.3824], ["Si", 0.3766, 0.1237, 0.3918], ["Si", 0.1285, 0.8749, 0.3849], ["Si", 0.3725, 0.6289, 0.3896], ["Si", 0.6275, 0.3791, 0.3886], ["Si", 0.8776, 0.1193, 0.3936], ["Si", 0.6305, 0.8672, 0.3852], ["Si", 0.8796, 0.6206, 0.3894], ["Si", 0.9945, 0.241, 0.3444], ["Si", 0.2527, 0.0051, 0.3447], ["Si", 0.0013, 0.7463, 0.3445], ["Si", 0.2495, 0.5041, 0.3442], ["Si", 0.4998, 0.2502, 0.3462], ["Si", 0.7534, 0.0015, 0.3455], ["Si", 0.4988, 0.7467, 0.3441], ["Si", 0.7513, 0.502, 0.3448], ["Si", 0.125, 0.125, 0.3016], ["Si", 0.375, 0.375, 0.3016], ["Si", 0.125, 0.625, 0.3016], ["Si", 0.375, 0.875, 0.3016], ["Si", 0.625, 0.125, 0.3016], ["Si", 0.875, 0.375, 0.3016], ["Si", 0.625, 0.625, 0.3016], ["Si", 0.875, 0.875, 0.3016], ["Si", 0.0, 0.0, 0.2585], ["Si", 0.25, 0.25, 0.2585], ["Si", 0.0, 0.5, 0.2585], ["Si", 0.25, 0.75, 0.2585], ["Si", 0.5, 0.0, 0.2585], ["Si", 0.75, 0.25, 0.2585], ["Si", 0.5, 0.5, 0.2585], ["Si", 0.75, 0.75, 0.2585], ["Si", 0.125, 0.375, 0.2154], ["Si", 0.375, 0.125, 0.2154], ["Si", 0.125, 0.875, 0.2154], ["Si", 0.375, 0.625, 0.2154], ["Si", 0.625, 0.375, 0.2154], ["Si", 0.875, 0.125, 0.2154], ["Si", 0.625, 0.875, 0.2154], ["Si", 0.875, 0.625, 0.2154], ["Si", 0.0, 0.25, 0.1723], ["Si", 0.25, 0.0, 0.1723], ["Si", 0.0, 0.75, 0.1723], ["Si", 0.25, 0.5, 0.1723], ["Si", 0.5, 0.25, 0.1723], ["Si", 0.75, 0.0, 0.1723], ["Si", 0.5, 0.75, 0.1723], ["Si", 0.75, 0.5, 0.1723], ["Si", 0.125, 0.125, 0.1292], ["Si", 0.375, 0.375, 0.1292], ["Si", 0.125, 0.625, 0.1292], ["Si", 0.375, 0.875, 0.1292], ["Si", 0.625, 0.125, 0.1292], ["Si", 0.875, 0.375, 0.1292], ["Si", 0.625, 0.625, 0.1292], ["Si", 0.875, 0.875, 0.1292], ["Si", 0.0035, 0.0037, 0.0888], ["Si", 0.2498, 0.2524, 0.0819], ["Si", 0.9998, 0.5048, 0.084], ["Si", 0.2525, 0.7461, 0.0812], ["Si", 0.4987, 0.998, 0.0848], ["Si", 0.7457, 0.254, 0.0923], ["Si", 0.4915, 0.5011, 0.0861], ["Si", 0.7486, 0.753, 0.0861], ["Si", 0.1069, 0.37, 0.0369], ["Si", 0.3948, 0.1348, 0.0388], ["Si", 0.1328, 0.8971, 0.0431], ["Si", 0.3705, 0.6019, 0.0342], ["Si", 0.6302, 0.378, 0.0499], ["Si", 0.8702, 0.1338, 0.0526], ["Si", 0.6109, 0.8604, 0.041], ["Si", 0.8856, 0.6463, 0.0416], ["Si", 0.9294, 0.2774, 0.0008], ["Si", 0.2617, 0.0195, 0.9972], ["Si", 0.9737, 0.8187, 0.0019], ["Si", 0.2333, 0.4686, 0.9875], ["Si", 0.561, 0.239, 0.9987], ["Si", 0.7523, 0.9991, 0.0146], ["Si", 0.5345, 0.6943, 0.9946], ["Si", 0.7525, 0.5079, 0.0108], ["O", 0.8016, 0.7485, 0.5492], ["Si", 0.2664, 0.8972, 0.5888], ["Si", 0.3893, 0.1195, 0.6352], ["Si", 0.5471, 0.7791, 0.8061], ["O", 0.2642, 0.5585, 0.6285], ["O", 0.4737, 0.4521, 0.8674], ["O", 0.3024, 0.5716, 0.8229], ["O", 0.3351, 0.2635, 0.8249], ["Si", 0.5708, 0.7046, 0.6691], ["Si", 0.154, 0.4174, 0.4979], ["O", 0.8708, 0.3692, 0.4447], ["O", 0.7593, 0.0528, 0.5278], ["O", 0.6179, 0.2759, 0.7064], ["O", 0.2678, 0.5099, 0.5043], ["O", 0.0485, 0.8034, 0.9579], ["Si", 0.2868, 0.1197, 0.7246], ["O", 0.7543, 0.1111, 0.8257], ["O", 0.8665, 0.3826, 0.5619], ["O", 0.2755, 0.3484, 0.9585], ["O", 0.8422, 0.3056, 0.6614], ["O", 0.9367, 0.9414, 0.5682], ["O", 0.6811, 0.1275, 0.9817], ["O", 0.7375, 0.0863, 0.6791], ["O", 0.4049, 0.8237, 0.8033], ["O", 0.5679, 0.6981, 0.6174], ["O", 0.5343, 0.1378, 0.5354], ["Si", 0.0304, 0.336, 0.8698], ["O", 0.4595, 0.4302, 0.7837], ["O", 0.6469, 0.5929, 0.9851], ["Hf", 0.1218, 0.6981, 0.9171], ["O", 0.9072, 0.7063, 0.7518], ["O", 0.127, 0.433, 0.8495], ["Si", 0.782, 0.1493, 0.9373], ["O", 0.4742, 0.4436, 0.6587], ["Si", 0.0516, 0.7959, 0.6458], ["O", 0.9143, 0.1681, 0.7612], ["Si", 0.3374, 0.9527, 0.7981], ["O", 0.4145, 0.0459, 0.8294], ["O", 0.121, 0.6997, 0.6761], ["O", 0.8578, 0.9132, 0.9914], ["O", 0.035, 0.9075, 0.7534], ["O", 0.0346, 0.288, 0.6155], ["O", 0.9646, 0.2493, 0.8356], ["O", 0.6929, 0.2249, 0.4749], ["O", 0.2092, 0.9219, 0.5421], ["O", 0.7583, 0.023, 0.9127], ["Si", 0.9343, 0.7938, 0.5627], ["Si", 0.8617, 0.5485, 0.878], ["O", 0.2873, 0.1288, 0.6732], ["O", 0.9276, 0.4198, 0.8908], ["O", 0.7246, 0.4854, 0.6186], ["Si", 0.3999, 0.1723, 0.8575], ["O", 0.5991, 0.7889, 0.7586], ["O", 0.0175, 0.7796, 0.8236], ["O", 0.9706, 0.1084, 0.6806], ["O", 0.3351, 0.9968, 0.7487], ["Hf", 0.6072, 0.3762, 0.901], ["O", 0.032, 0.7629, 0.5259], ["Si", 0.1562, 0.5607, 0.6654], ["O", 0.4399, 0.5669, 0.561], ["O", 0.5415, 0.6368, 0.8197], ["O", 0.5882, 0.0303, 0.7357], ["O", 0.7212, 0.5212, 0.8925], ["Si", 0.4009, 0.8535, 0.928], ["Si", 0.9887, 0.3535, 0.659], ["O", 0.1914, 0.2895, 0.4733], ["Si", 0.499, 0.261, 0.5614], ["Si", 0.7305, 0.4357, 0.5712], ["Si", 0.1302, 0.8566, 0.5049], ["Si", 0.2226, 0.2273, 0.9331], ["Hf", 0.6331, 0.0217, 0.866], ["O", 0.7137, 0.7012, 0.4724], ["O", 0.3225, 0.1693, 0.901], ["O", 0.9708, 0.1723, 0.544], ["Hf", 0.6498, 0.43, 0.6716], ["O", 0.9515, 0.852, 0.6784], ["O", 0.3415, 0.9239, 0.9696], ["O", 0.9737, 0.0165, 0.825], ["O", 0.5674, 0.75, 0.5367], ["O", 0.9126, 0.1813, 0.9601], ["O", 0.1012, 0.3779, 0.5433], ["Si", 0.9621, 0.6608, 0.7973], ["O", 0.4975, 0.5277, 0.4791], ["O", 0.6183, 0.8406, 0.6815], ["O", 0.2822, 0.7879, 0.9053], ["O", 0.4215, 0.3468, 0.53], ["O", 0.5832, 0.011, 0.469], ["O", 0.5388, 0.3195, 0.9564], ["Si", 0.9227, 0.8403, 0.7287], ["Si", 0.0577, 0.9129, 0.8043], ["Si", 0.1818, 0.4953, 0.8072], ["O", 0.4914, 0.9455, 0.9033], ["O", 0.4871, 0.7436, 0.9491], ["O", 0.6322, 0.8644, 0.8354], ["Si", 0.847, 0.1497, 0.6555], ["O", 0.1021, 0.2601, 0.9061], ["O", 0.2103, 0.7663, 0.4749], ["Si", 0.3677, 0.5419, 0.6673], ["O", 0.4287, 0.6719, 0.6821], ["O", 0.0809, 0.5799, 0.785], ["O", 0.5421, 0.2003, 0.8698], ["O", 0.9749, 0.7332, 0.6073], ["Si", 0.6077, 0.1314, 0.698], ["O", 0.1472, 0.1329, 0.7411], ["O", 0.5146, 0.095, 0.6601], ["O", 0.7449, 0.2613, 0.9086], ["O", 0.8295, 0.1207, 0.6063], ["O", 0.157, 0.8799, 0.6236], ["O", 0.1884, 0.12, 0.9673], ["O", 0.8679, 0.5828, 0.8266], ["O", 0.0537, 0.4973, 0.4715], ["Si", 0.9921, 0.3054, 0.566], ["O", 0.8721, 0.8672, 0.4437], ["Si", 0.6509, 0.895, 0.7283], ["O", 0.8401, 0.3974, 0.9885], ["Si", 0.0161, 0.1782, 0.7243], ["O", 0.7959, 0.9112, 0.7366], ["Si", 0.4459, 0.5253, 0.8243], ["O", 0.0641, 0.9662, 0.4772], ["O", 0.3803, 0.3707, 0.4337], ["O", 0.0255, 0.4958, 0.6553], ["Si", 0.6944, 0.6827, 0.5227], ["O", 0.3741, 0.231, 0.7414], ["O", 0.6305, 0.3245, 0.571], ["O", 0.2543, 0.5081, 0.7007], ["O", 0.1988, 0.9417, 0.8154], ["O", 0.1739, 0.5662, 0.9542], ["Si", 0.4816, 0.7033, 0.5758], ["Si", 0.8934, 0.1369, 0.8121], ["O", 0.9531, 0.649, 0.8991], ["Si", 0.6426, 0.1074, 0.502], ["O", 0.0405, 0.3156, 0.7051], ["Si", 0.8724, 0.0711, 0.5603], ["O", 0.2196, 0.3919, 0.7733], ["O", 0.3468, 0.0123, 0.6038], ["O", 0.6554, 0.5991, 0.6915], ["O", 0.4173, 0.234, 0.6033], ["Si", 0.4083, 0.4905, 0.5189], ["O", 0.6987, 0.538, 0.5355], ["Si", 0.352, 0.3277, 0.7789], ["O", 0.39, 0.8797, 0.4425], ["O", 0.3603, 0.7833, 0.5843]]}, "definitions": "The barrier for holes is the channel's valence edge less the insulator's, and that for electrons is the insulator's conduction edge less the channel's. By our own rule, the glass's valence edge passes over one filled level for every 20 anions, which in oxides usually puts it 0.2 to 0.7 eV under the highest, and with nitrogen can put it further. Its conduction edge passes over up to as many empty levels that are spread over fewer than ten atoms.", "run_times": ["r²SCAN and HSE06 on the channel's crystal in our DFT code (8 atoms): 26 s on 16 vCPUs (Intel Xeon).", "melt, quench and vibrations of the glass with PET-MAD, 6 runs (114 atoms): 2,569 to 2,647 s each on 4 vCPUs (AMD EPYC).", "r²SCAN relaxation of the glass in our DFT code, 6 runs (114 atoms): 123 to 323 s each on 16 vCPUs (AMD EPYC, Intel Xeon).", "levels of the glass in our DFT code, once with HSE06 and twice with dielectric-dependent PBE0, 6 runs (114 atoms): 223 to 369 s each on 16 vCPUs (AMD EPYC, Intel Xeon).", "melt and quench of the insulator on the channel with PET-MAD, 10 runs (230 atoms): 730 to 1,967 s each on 16 vCPUs (AMD EPYC, Intel Xeon).", "r²SCAN relaxation of the stack in our DFT code, 10 runs (230 atoms): 109 to 243 s each on 16 vCPUs (AMD EPYC, Intel Xeon)."]}